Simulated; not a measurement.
{"formula": "CuNb2O6", "space_group": "P-1", "property": "a calculation that gave no result", "of": {"calculation": "magnetocrystalline anisotropy", "settings": {"functional": "r2SCAN", "self-consistent": false}}, "method": {"name": "magnetocrystalline anisotropy, for the crystal as relaxed in r²SCAN+U (U = 3 eV on Cu)", "program": "dft"}, "notes": ["The remaining notes are on the crystal's structure and ground state.", "A non-collinear magnetic order, of which none was calculated, may be lower.", "In our tests on ten oxides and oxychlorides of divalent Cu, the gap in r²SCAN with a U missed measured ones by 0.4 eV on average, and was from 1.0 too narrow to 0.4 too wide.", "r²SCAN+U can choose the wrong magnetic order, or give one to a crystal that really has none."], "structure": {"cell": {"a": 3.842, "b": 5.153, "c": 6.546, "alpha": 66.04, "beta": 86.23, "gamma": 71.14}, "sites": [["Cu", "1a", 0, 0, 0], ["Nb", "2i", 0.1721, 0.6358, 0.642], ["O", "2i", 0.0163, 0.974, 0.7082], ["O", "2i", 0.249, 0.3057, 0.898], ["O", "2i", 0.3127, 0.3937, 0.4267]], "relaxed_in": "r²SCAN+U (U = 3 eV on Cu)", "starting_structure": "a calculated one from the Open Quantum Materials Database"}, "ground_state": {"method": "r²SCAN+U", "program": "dft", "energy_above_hull_meV_per_atom": 31, "magnetic_order": "antiferromagnetic"}, "notes_on_the_results": {"notes": ["The anisotropy is not settled, since second variation couldn't be solved, and self-consistent runs alone aren't made for an order of so low a symmetry. The finest k-mesh has 45 points, with a smearing of 0.05 eV.", "The remaining notes are on the crystal's structure and ground state.", "The crystal lies 31 meV per atom above another structure of this formula, a measured one (COD 1006090) in space group P2_1/c."]}, "run_times": {"this_calculation": ["r²SCAN single point with force-theorem magnetic anisotropy (18 atoms, 45 k-points, spin-polarised): 24 s on 16 vCPUs (AMD EPYC).", "pymatgen, Ewald sums of magnetic dipoles: 1 s on 4 vCPUs (AMD EPYC).", "r²SCAN single point with force-theorem magnetic anisotropy, stopped by an error (18 atoms, 45 k-points, 360-point k-mesh for the non-self-consistent bands, spin-polarised): 85 s on 16 vCPUs (AMD EPYC).", "r²SCAN single point (18 atoms, 45 k-points, spin-polarised): 14 s on 16 vCPUs (AMD EPYC).", "Together these used 33 vCPU-minutes."]}}